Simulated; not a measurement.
{"formula": "Ba12Rh2Ag5", "space_group": "C2/m", "property": "orbital make-up of the electronic states", "method": {"name": "r²SCAN, with Löwdin's projections of the states", "program": "our DFT code", "known_error": "In our tests on 61 crystals, our DFT code and VASP agreed within 0.05 eV on a centre and 1 point on a share nine times in ten, but another choice of orbitals often changes a share by 10 to 60% of itself, and typically moves a centre by 0.1 eV, or by 0.3 for an early metal's d and 0.7 for a metal's p."}, "notes": ["Our DFT code projects the states on free atoms' orbitals, made orthogonal by Löwdin's method, and our own script averages over energy, so counts and shares are approximate.", "A shell's centre is the mean energy of the middle 80% of its filled states, over all its element's atoms, and its marks are the means around their 10% and 90% points. Its count includes its share of the bonds, so a formally empty shell has one too.", "Energies are from the Fermi level, and states are counted down to −12 eV, or −17 for Ba 5p. A shell may have gaps between its marks, so its centre is a mean and needn't be a level. Weight in a distant band can pull a mark far out, and the centre too.", "Densities of states are of both spins, and are converged to about 5%, except beside narrow peaks and in dips. Those at the Fermi level are averaged over about 0.1 eV, so beside a steep edge they take in its tail.", "The rest of the states lies in shells that aren't named, such as most elements' outer s, or in no orbital, as between the atoms. Most metals' empty p shells aren't projected on, so their neighbours' counts and shares take in part of that weight.", "The empty d shell of Ba is projected on for the shares, and not for the counts.", "The d shell of Ba is wide enough to take in part of the neighbours' states, so its weight at the Fermi level can be too high.", "These states are calculated without spin–orbit coupling, which would split Ba 5p."], "structure": {"cell": {"a": 18.757, "b": 8.847, "c": 10.587, "beta": 106.31}, "sites": [["Ba", "4i", 0.0055, 0, 0.8108], ["Ba", "4i", 0.4993, 0, 0.2068], ["Ba", "8j", 0.1496, 0.2475, 0.5687], ["Ba", "8j", 0.1659, 0.2608, 0.0901], ["Rh", "4g", 0, 0.256, 0], ["Ag", "2c", 0, 0, 0.5], ["Ag", "4i", 0.3018, 0, 0.6409], ["Ag", "4i", 0.3095, 0, 0.1636]], "relaxed_in": "r²SCAN", "starting_structure": "a calculated one from the Alexandria database"}, "values": {"filled_shells": {"Ba 5p": {"electrons_per_atom": 6.0, "centre_eV": -14.43, "lower_mark_eV": -14.9, "upper_mark_eV": -14.0}, "Rh 4d": {"electrons_per_atom": 9.1, "centre_eV": -1.91, "lower_mark_eV": -2.2, "upper_mark_eV": -1.6}, "Ag 4d": {"electrons_per_atom": 9.9, "centre_eV": -5.05, "lower_mark_eV": -5.2, "upper_mark_eV": -5.0}}, "states_at_the_fermi_level_per_eV_per_atom": 0.65, "mean_states_per_eV_per_atom_in_ranges_from_the_fermi_level": {"−1.5 to 0 eV": 0.54, "−0.3 to 0 eV": 0.47, "0 to 0.3 eV": 0.88, "0 to 1.5 eV": 1.24}, "shares_at_the_fermi_level_percent": {"Ba 5d": 67, "Rh 4d": 1, "Ag 4d": 1, "the rest": 31}, "states_at_the_fermi_level_per_eV_per_atom_of_its_element": {"Ba 5d": 0.69, "Rh 4d": 0.09, "Ag 4d": 0.013}}, "ground_state": {"method": "r²SCAN", "program": "our DFT code", "energy_above_hull_meV_per_atom": 44, "magnetic_order": "none"}, "notes_on_the_results": {"notes": ["Within 1.5 eV of the Fermi level the density of states, per eV and atom and averaged over about 0.1 eV, is highest (1.49) at +1.30 eV. Within 1.5 eV of the Fermi level it is lowest (0.19) at −1.15 eV."]}, "run_times": {"this_property": ["Our DFT code, r²SCAN single point with density of states, 2 runs (19 atoms, 100 k-points, 567-point k-mesh for the density of states): 3.6 to 4.8 min each on 16 vCPUs (Intel Xeon).", "Of these, the runs added for the analysis of the shells (methods run: r²SCAN) used 58 vCPU-minutes.", "Of these, the runs added for the analysis of the Fermi level (methods run: r²SCAN) used 77 vCPU-minutes.", "A calculation may also rest on runs that weren't added for it."]}}